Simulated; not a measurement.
{"subject": "Diffusion of S in place of Si, with one Si vacancy, along the coincidence interface of Si-terminated NiSi2(111) with N-terminated TiN(111)", "series": ["Vacancies, alone or with a guest, diffusing along the coincidence interface of Si-terminated NiSi2(111) with N-terminated TiN(111), in which the moving element changes", "Diffusion of S in place of Si, with one Si vacancy, along interfaces of NiSi2 (fluorite), in which the liner or cap changes"], "method": "Plane-wave PAW r²SCAN, at a cutoff of 510 eV, with no spin–orbit coupling, zero-point energy, tunnelling or entropy. The periodic cell has 192 sites and one defect, 10.1 Å from its images. Its size is fixed, as are the atoms at its second interface, 16.2 Å away through the NiSi2 and 8.7 Å on the other side. The perfect crystal's cell has 96 sites, and meshes that are about as dense. A learned potential proposed the defect's forms and the hops between them, some of several atoms at once, from 4.5 Å into the NiSi2, where heights are negative, to 1.0 Å beyond the interface. The guest wasn't tried on the sites of the TiN or inside that, where it may lie lower. An optimiser of ours then relaxed on r²SCAN's forces the forms that might be lowest, and the forms and saddles of the lowest routes, aiming at 0.03 eV/Å, on 4 k-points and with a Gaussian smearing of 0.25 eV. Those runs had no spin. It passed by those of the host's hops that the potential, corrected by the case's DFT results, put about 0.3 eV or more under their route's top. Hops in which atoms pass from site to site in a ring round the cell, or that take an antisite about half its width from the rest of the defect, were left out. Each relaxed hop was traced from end to end, in steps that move no atom by more than about 1 Å, so a short one may have no points but its ends and its top. No frequencies were calculated. Each energy is a single point on 27 k-points, with a search for lower electronic states, extrapolated from a smearing of 0.15 eV. There the program solves a few k-points and interpolates to the rest, and the search's trials take a coarser mesh. The other methods are such single points on r²SCAN's deciding structures, on 27 k-points, scaled to their own volume of NiSi2: PBEsol (480 eV, lengths × 1.0007) and RPBE (480 eV, lengths × 1.0174). Lengths, charges and moments are r²SCAN's. A route is a chain of hops that carries S on without end, at least partly along the named direction, and its migration barrier is its highest point over that defect's lowest form. A guest and its vacancy or extra atom travel together, within about half the cell's width, so routes on which they part are left out. Of the host's atoms only Si was sent from site to site, so forms and routes with antisites weren't sought, though any that turned up count. They could raise or lower the barrier. Each migration barrier counts from the lowest state in its own cell, so where the interface binds the mover it can have a higher one than the crystal and still carry more.", "known_errors": "In random cases without a gap, a second search, twice as hard and on another potential, changed the easiest direction's value by 0.03 eV on average (2% of the mean value), and by over 0.1 eV in 4 of 32, and the other direction's by 0.02 eV on average (1% of the mean value), and by over 0.1 eV in 3 of 32. In tests, mostly of metals' grain boundaries, a new search in a cell of about twice the area changed the easiest direction's value by 0.15 eV on average (8% of the mean value), and by over 0.1 eV in 7 of 12, and the other direction's by 0.13 eV on average (6% of the mean value), and by over 0.1 eV in 3 of 11. One ordered boundary or interface at 0 K isn't a real one, which is more disordered and has many routes. ", "lab_check": "This sort missed its lab check, of activation energies along wires' interfaces. Differences between liners or caps were off by 0.39 eV, or 128% of their measured size. Real liners and caps are often amorphous, and ours are crystals.", "clean_interface": {"method": "r²SCAN", "surface_cells_of_wire_and_partner": [7, 12], "angle_between_their_shortest_lattice_vectors_deg": 10.9, "wire_strain_percent": 0, "partner_principal_strains_percent": [-2.8, -2.8], "wire_thickness_A": 16.2, "partner_thickness_A": 8.8, "wire_atoms_in_a_full_layer": 21, "wire_atoms_added_at_the_interface": 3, "wires_outer_layers": [{"atoms": 24, "spacing_from_the_partners_first_layer_A": 2.59}], "pairs_across_the_interface": {"Ni-N": {"shortest_A": 3.07}, "Ni-Ti": {"shortest_A": 3.98}, "Si-N": {"shortest_A": 1.75, "within_2.18_A": {"pairs_per_nm2": 18.2, "mean_A": 1.8}}, "Si-Ti": {"shortest_A": 2.71, "within_3.25_A": {"pairs_per_nm2": 17.1, "mean_A": 2.85}}}, "a_layer_of_the_wire": "It has 3 planes, over which its values are means. The outermost plane is 1.34 Å from the partner's first layer.", "work_of_parting_one_layer_within_the_wire_J_m2": 2.46, "doubts": ["Some of these results are doubtful; see the notes after them."], "found_by": "learned potentials' searches over translations and the number of the wire's formula units, with the lowest forms relaxed in r²SCAN. The orientation and termination were chosen, and the interface was kept sharp.", "antisites": "The clean interface already has Si on a site of the crystal's Ni (1.7 Å from the plane) and Ni on a site of the crystal's Si (4.1 Å from the plane). Sites here are named by their atoms in the clean cell. So a guest or vacancy in such an atom's place is really on the other sublattice, and its binding includes that antisite's removal, while the other element in its place restores the crystal's order.", "notes_on_the_results": {"doubts": ["At this strain the bare N-terminated face is metastable. "]}}, "in_the_perfect_crystal": [{"defect": "S in place of Si, with one Si vacancy", "searched": {"PET-MAD": {"starts": 109, "forms": 13, "paths": 83}, "r²SCAN": {"forms": 2, "paths": 2, "further_tops_looked_at": 6}}, "forms": [{"form": "A", "S": {"neighbours_A": {"Ni": [2.29, 2.29, 2.46, 2.47]}, "next_atom_beyond_those_A": 2.76, "Voronoi_volume_A3": 16.4, "from_the_nearest_Si_site_A": 0.22, "Bader_charge_e": -0.58}, "emptiest_Si_site_before_it_was_emptied": {"neighbours_A": {"Ni": [2.33, 2.33, 2.33, 2.33], "Si": [2.69, 2.69, 2.69, 2.69, 2.69, 2.69]}, "next_atom_beyond_those_A": 3.81, "Voronoi_volume_A3": 14.0}, "nearest_atom_to_that_site_now_A": 2.41, "S_to_that_A": 2.47, "over_the_lowest_form_eV": {"r²SCAN": 0.0}}, {"form": "B", "S": {"neighbours_A": {"Ni": [2.29, 2.37, 2.37, 2.37], "Si": [2.76, 2.76, 2.77, 2.78, 2.78, 2.78]}, "next_atom_beyond_those_A": 3.78, "Voronoi_volume_A3": 14.9, "from_the_nearest_Si_site_A": 0.03, "Bader_charge_e": -0.57}, "emptiest_Si_site_before_it_was_emptied": {"neighbours_A": {"Ni": [2.33, 2.33, 2.33, 2.33], "Si": [2.69, 2.69, 2.69, 2.69, 2.69, 2.69]}, "next_atom_beyond_those_A": 3.81, "Voronoi_volume_A3": 14.0}, "nearest_atom_to_that_site_now_A": 2.43, "S_to_that_A": 3.79, "over_the_lowest_form_eV": {"r²SCAN": 0.52}}], "main_hops": [{"hop": 1, "between_forms": ["A", "A"], "atoms_that_move_A": [["S", 2.25]], "S_at_the_top": {"neighbours_A": {"Ni": [2.17, 2.18]}, "next_atom_beyond_those_A": 2.6, "Voronoi_volume_A3": 16.7, "Bader_charge_e": -0.73}, "top_over_its_two_ends_eV": {"r²SCAN": [0.58, 0.58]}, "top_over_the_lowest_form_eV": {"r²SCAN": 0.58}}, {"hop": 2, "between_forms": ["B", "A"], "atoms_that_move_A": [["Si", 2.51]], "Si_at_the_top": {"neighbours_A": {"Ni": [2.14, 2.15]}, "next_atom_beyond_those_A": 2.72, "Voronoi_volume_A3": 17.3, "Bader_charge_e": 0.62}, "top_over_its_two_ends_eV": {"r²SCAN": [1.04, 1.56]}, "top_over_the_lowest_form_eV": {"r²SCAN": 1.56}}], "lowest_route_in_any_direction": {"hops_in_a_repeat": 10, "repeat_A": 5.38, "highest_hop": 2, "migration_barrier_eV": {"r²SCAN": 1.56, "PBEsol": 1.4, "RPBE": 1.36}}}], "at_the_interface": [{"defect": "S in place of Si, with one Si vacancy", "searched": {"PET-MAD": {"starts": 678, "forms": 574, "paths": 515}, "r²SCAN": {"forms": 32, "paths": 20, "further_tops_looked_at": 12}}, "forms": [{"form": "A", "S": {"height_A": -3.1, "neighbours_A": {"Ni": [2.25, 2.27, 2.35, 2.52], "Si": [2.63, 2.76, 2.81]}, "next_atom_beyond_those_A": 2.96, "Voronoi_volume_A3": 16.0, "from_the_nearest_Si_site_A": 0.11, "Bader_charge_e": -0.69}, "emptiest_Si_site_before_it_was_emptied": {"height_A": -1.97, "neighbours_A": {"Ni": [2.2, 2.23, 2.28], "Si": [2.38, 2.49, 2.59, 2.59, 2.68]}, "next_atom_beyond_those_A": 3.04, "Voronoi_volume_A3": 13.6}, "nearest_atom_to_that_site_now_A": 2.15, "S_to_that_A": 2.39, "over_the_lowest_form_eV": {"r²SCAN": 0.0}}, {"form": "B", "S": {"height_A": -1.99, "neighbours_A": {"Ni": [2.22, 2.25, 2.25], "Si": [2.31]}, "next_atom_beyond_those_A": 2.6, "Voronoi_volume_A3": 15.1, "from_the_nearest_Si_site_A": 0.14, "Bader_charge_e": -0.87}, "emptiest_Si_site_before_it_was_emptied": {"height_A": -2.95, "neighbours_A": {"Ni": [2.29, 2.34, 2.38, 2.42], "Si": [2.59, 2.59, 2.77, 2.8, 2.88]}, "next_atom_beyond_those_A": 3.36, "Voronoi_volume_A3": 15.3}, "nearest_atom_to_that_site_now_A": 2.27, "S_to_that_A": 2.46, "over_the_lowest_form_eV": {"r²SCAN": 0.53}}, {"form": "C", "S": {"height_A": -1.68, "neighbours_A": {"Ni": [2.22, 2.29], "Si": [2.43, 2.57, 2.68]}, "next_atom_beyond_those_A": 2.82, "Voronoi_volume_A3": 16.6, "from_the_nearest_Si_site_A": 0.84, "Bader_charge_e": -0.73}, "emptiest_Si_site_before_it_was_emptied": {"height_A": -1.74, "neighbours_A": {"Ni": [2.24, 2.43], "Si": [2.39, 2.4, 2.44, 2.65, 2.71, 2.74], "N": [2.6]}, "next_atom_beyond_those_A": 3.48, "Voronoi_volume_A3": 13.5}, "nearest_atom_to_that_site_now_A": 1.94, "S_to_that_A": 2.06, "over_the_lowest_form_eV": {"r²SCAN": 1.03}}, {"form": "D", "S": {"height_A": -1.96, "neighbours_A": {"Ni": [2.18, 2.23, 2.3], "Si": [2.38]}, "next_atom_beyond_those_A": 2.71, "Voronoi_volume_A3": 15.1, "from_the_nearest_Si_site_A": 0.09, "Bader_charge_e": -0.76}, "emptiest_Si_site_before_it_was_emptied": {"height_A": -4.59, "neighbours_A": {"Ni": [2.27, 2.32, 2.33, 2.35], "Si": [2.67, 2.67, 2.68, 2.7, 2.7, 2.77]}, "next_atom_beyond_those_A": 3.44, "Voronoi_volume_A3": 13.9}, "nearest_atom_to_that_site_now_A": 1.89, "S_to_that_A": 3.42, "host_atoms_well_off_their_sites": 1, "over_the_lowest_form_eV": {"r²SCAN": 1.07}}, {"form": "E", "S": {"height_A": -0.8, "neighbours_A": {"N": [1.68]}, "next_atom_beyond_those_A": 2.15, "Voronoi_volume_A3": 15.0, "from_the_nearest_Si_site_A": 0.55, "Bader_charge_e": -0.12}, "emptiest_Si_site_before_it_was_emptied": {"height_A": -1.74, "neighbours_A": {"Ni": [2.24, 2.43], "Si": [2.39, 2.4, 2.44, 2.65, 2.71, 2.74], "N": [2.6]}, "next_atom_beyond_those_A": 3.48, "Voronoi_volume_A3": 13.5}, "nearest_atom_to_that_site_now_A": 2.1, "S_to_that_A": 2.33, "host_atoms_well_off_their_sites": 1, "over_the_lowest_form_eV": {"r²SCAN": 1.2}}], "main_hops": [{"hop": 1, "between_forms": ["E", "C"], "atoms_that_move_A": [["S", 1.26], ["Si", 0.85]], "S_at_the_top": {"height_A": -1.56, "neighbours_A": {"Ni": [2.23, 2.68], "Si": [2.31, 2.46, 2.77], "N": [2.65]}, "next_atom_beyond_those_A": 2.9, "Voronoi_volume_A3": 16.1, "Bader_charge_e": -0.85}, "top_over_its_two_ends_eV": {"r²SCAN": [0.51, 0.69]}, "top_over_the_lowest_form_eV": {"r²SCAN": 1.72}}, {"hop": 2, "between_forms": ["D", "B"], "atoms_that_move_A": [["Si", 2.77], ["Si", 1.17]], "Si_at_the_top": {"height_A": -3.6, "neighbours_A": {"Ni": [2.25, 2.37, 2.59, 2.75], "Si": [2.42, 2.73, 2.86]}, "next_atom_beyond_those_A": 3.02, "Voronoi_volume_A3": 17.0, "Bader_charge_e": 0.38}, "top_over_its_two_ends_eV": {"r²SCAN": [0.99, 1.52]}, "top_over_the_lowest_form_eV": {"r²SCAN": 2.05}}], "lowest_route_along_[-101]": {"hops_in_a_repeat": 29, "repeat_A": {"[-101]": 7.62, "[1-21]": 6.6}, "highest_hop": 2, "migration_barrier_eV": {"r²SCAN": 2.05, "PBEsol": 1.89, "RPBE": 1.6}}, "lowest_route_along_[1-21]": {"hops_in_a_repeat": 29, "repeat_A": {"[-101]": 7.62, "[1-21]": 6.6}, "highest_hop": 2, "migration_barrier_eV": {"r²SCAN": 2.05, "PBEsol": 1.89, "RPBE": 1.6}}}], "result": {"in the perfect crystal": {"migration_barrier_eV": {"r²SCAN": 1.56, "PBEsol": 1.4, "RPBE": 1.36}}, "along [-101]": {"migration_barrier_eV": {"r²SCAN": 2.05, "PBEsol": 1.89, "RPBE": 1.6}}, "along [1-21]": {"migration_barrier_eV": {"r²SCAN": 2.05, "PBEsol": 1.89, "RPBE": 1.6}}, "segregation_energy_eV_negative_if_bound": {"r²SCAN": -0.6, "PBEsol": -0.63, "RPBE": -0.63}, "easiest_top_over_the_lowest_state_in_the_perfect_crystal_eV": {"r²SCAN": 1.45, "PBEsol": 1.26, "RPBE": 0.97}, "easiest_direction_less_the_perfect_crystal_eV": {"r²SCAN": 0.49, "PBEsol": 0.49, "RPBE": 0.24}, "agreement": "The methods agree on the sign. In r²SCAN, PBEsol and RPBE the migration barrier is higher along the interface. They span 0.25 eV, or 51% of the largest.", "with_the_segregation_energy_counted": {"about": "That difference plus the segregation energy is the change in the activation energy of the flux that this defect carries, while it's dilute and in equilibrium with the perfect crystal. A strongly bound one soon fills its sites, and then gains less. Another defect may carry more.", "easiest_direction_less_the_perfect_crystal_eV": {"r²SCAN": -0.11, "PBEsol": -0.14, "RPBE": -0.39}, "agreement": "The methods agree on the sign. In r²SCAN, PBEsol and RPBE that flux has a lower activation energy along the interface. They span 0.28 eV, or 72% of the largest."}, "log10_rates": {"about": "The common logarithm of (kT/h) exp(−E/kT), per second, with that migration barrier as E. The prefactor is assumed, and entropies and correlation are left out, so it may be off by a few powers of ten. It's for a defect that is already there.", "at_100_C": {"easiest direction": {"r²SCAN": -14.8, "PBEsol": -12.6, "RPBE": -8.7, "spread": 6.1}, "perfect crystal": {"r²SCAN": -8.2, "PBEsol": -6.0, "RPBE": -5.5, "spread": 2.7}}, "at_400_C": {"easiest direction": {"r²SCAN": -2.2, "PBEsol": -1.0, "RPBE": 1.2, "spread": 3.4}, "perfect crystal": {"r²SCAN": 1.5, "PBEsol": 2.7, "RPBE": 3.0, "spread": 1.5}}}}, "structures": {"of": "S in place of Si, with one Si vacancy, at the interface, relaxed in r²SCAN", "cell_A": [[9.52, 3.2978, 0.0], [-7.616, 6.5957, 0.0], [-0.0159, -0.3525, 24.9285]], "interface_at_z_A": 12.46, "symbols": "Ni Ni Ni Ni Ni Ni Ni Ti Ti Ti Ti Ti Ti Ti Ti Ti Ti Ti Ti N N N N N N N N N N N N Si Si Si Si Si Si Si Si Si Si Si Si Si Si Ni Ni Ni Ni Ni Ni Ni Ni Ni Ni Ni Ni Ni Ni Ni Ni Ni Ni Ni Ni Ni Ni Ni Ni Ni Ni Ni Ni N N N N N N N N N N N N Ti Ti Ti Ti Ti Ti Ti Ti Ti Ti Ti Ti N N N N N N N N N N N N Ti Ti Ti Ti Ti Ti Ti Ti Ti Ti Ti Ti N N N N N N N N N N N N Ni Si Si Si Si Si Si Si Si Si Si Si Si Si Si Si Si Si Si Si Si Si Si Si Si Si Si Si Si Si Si Si Si Si Si Si Si Si Si Si Si Si Si Si Si Si Si Si Si Si Si Si Si Si Si Si Si S", "lowest_form_A": [[8.43, 3.16, 22.92], [-3.13, 3.18, 22.68], [-4.91, 6.49, 22.68], [0.74, 3.22, 22.9], [-1.25, 6.49, 22.94], [4.56, 3.31, 22.92], [2.63, 6.59, 22.68], [-2.5, 2.22, 19.36], [-6.32, 5.46, 19.35], [0.31, 1.66, 19.23], [-0.45, 4.38, 19.2], [-3.35, 4.91, 19.34], [3.21, 0.94, 19.36], [2.29, 3.66, 19.22], [-1.45, 7.04, 19.39], [5.09, 3.2, 19.42], [4.21, 5.91, 19.36], [1.45, 6.53, 19.36], [8.03, 2.76, 19.42], [-0.89, 2.81, 20.39], [-4.71, 5.87, 20.61], [1.9, 2.04, 20.4], [1.16, 4.83, 20.39], [-1.69, 5.34, 20.52], [4.81, 1.48, 20.46], [3.75, 4.26, 20.56], [0.18, 7.63, 20.46], [6.7, 3.86, 20.46], [-3.79, 3.32, 20.61], [3.06, 7.09, 20.62], [0.1, 0.09, 20.56], [1.0, 1.16, 21.71], [-1.19, 4.04, 21.7], [-3.01, 7.75, 22.14], [2.37, 4.49, 21.7], [0.58, 7.6, 22.14], [6.54, 4.21, 22.14], [-4.98, 4.33, 21.5], [-1.14, 2.09, 23.43], [-3.08, 5.34, 23.52], [2.66, 2.15, 23.44], [0.7, 5.42, 23.44], [6.45, 2.12, 23.49], [4.48, 5.47, 23.52], [2.72, 8.74, 23.53], [2.67, 9.08, 0.98], [-1.22, 2.5, 0.92], [-3.1, 5.74, 0.97], [2.65, 2.43, 0.92], [0.76, 5.8, 0.92], [6.44, 2.49, 0.92], [4.52, 5.82, 0.97], [-5.02, 4.7, 4.11], [0.68, 1.4, 4.01], [-1.2, 4.68, 4.03], [-3.09, 7.96, 4.04], [2.62, 4.67, 3.98], [0.68, 7.97, 4.03], [6.41, 4.7, 4.05], [-3.21, 3.65, 7.12], [-5.12, 6.97, 7.13], [0.75, 3.67, 7.06], [-1.26, 6.84, 7.2], [4.5, 3.57, 7.08], [2.56, 6.86, 7.09], [8.27, 3.49, 7.07], [-1.17, 2.48, 8.24], [-3.19, 5.91, 10.16], [2.63, 2.67, 10.25], [0.56, 5.76, 10.25], [6.43, 2.49, 10.16], [4.67, 5.8, 10.11], [2.54, 8.99, 10.21], [-4.76, 5.94, 13.2], [-0.76, 2.53, 13.08], [-1.76, 5.37, 13.09], [4.78, 1.57, 13.01], [1.94, 2.21, 13.15], [1.17, 4.78, 13.14], [0.22, 7.68, 13.01], [3.78, 4.43, 13.06], [3.12, 7.14, 13.05], [0.28, -0.03, 13.15], [6.71, 3.83, 13.14], [-3.82, 3.16, 13.25], [-4.93, 4.34, 14.47], [-1.24, 0.97, 14.36], [-2.17, 3.74, 14.27], [-3.08, 6.5, 14.14], [1.75, 0.5, 14.52], [0.69, 3.28, 14.42], [-0.16, 5.98, 14.15], [3.64, 2.63, 14.34], [2.61, 5.47, 14.44], [1.66, 8.18, 14.36], [6.45, 2.09, 14.18], [5.49, 4.82, 14.4], [-3.35, 4.88, 15.56], [0.39, 1.58, 15.6], [-0.56, 4.35, 15.53], [-1.47, 7.06, 15.47], [3.34, 1.01, 15.58], [2.33, 3.78, 15.58], [1.34, 6.56, 15.56], [5.17, 3.18, 15.57], [4.21, 5.97, 15.64], [-6.26, 5.44, 15.64], [8.0, 2.66, 15.56], [-2.46, 2.11, 15.58], [-3.74, 3.2, 16.84], [0.09, -0.07, 16.85], [-0.87, 2.66, 16.8], [-1.8, 5.43, 16.74], [-4.62, 5.96, 16.84], [2.01, 2.13, 16.82], [1.04, 4.91, 16.79], [4.85, 1.56, 16.82], [3.9, 4.33, 16.85], [2.95, 7.11, 16.87], [0.12, 7.64, 16.81], [6.72, 3.76, 16.85], [-2.13, 3.81, 18.03], [1.67, 0.47, 18.05], [0.72, 3.24, 17.98], [-0.2, 6.02, 18.05], [-3.04, 6.52, 18.09], [3.61, 2.62, 18.07], [2.64, 5.43, 18.06], [6.44, 2.12, 18.13], [5.47, 4.85, 18.11], [-4.98, 4.33, 18.1], [1.66, 8.2, 18.11], [-1.24, 1.04, 18.07], [0.31, 1.63, 10.2], [-4.95, 6.85, 0.07], [0.73, 3.58, 0.19], [-1.2, 6.83, 0.22], [4.51, 3.63, 0.2], [2.64, 6.91, 0.07], [8.4, 3.58, 0.2], [-3.11, 3.57, 0.06], [0.71, 1.4, 1.68], [-1.17, 4.68, 1.69], [-3.08, 7.95, 1.7], [2.63, 4.67, 1.66], [0.73, 7.98, 1.7], [6.42, 4.7, 1.7], [-4.99, 4.68, 1.76], [-3.12, 5.77, 3.29], [2.62, 2.47, 3.26], [0.71, 5.78, 3.25], [6.42, 2.49, 3.27], [4.52, 5.82, 3.28], [2.61, 9.08, 3.3], [-1.21, 2.49, 3.26], [-5.06, 6.92, 4.84], [0.7, 3.59, 4.8], [-1.21, 6.85, 4.87], [4.53, 3.59, 4.8], [2.59, 6.87, 4.81], [8.31, 3.59, 4.81], [-3.1, 3.59, 4.86], [-1.22, 4.62, 6.44], [-3.15, 7.98, 6.39], [2.62, 4.69, 6.33], [0.64, 7.94, 6.39], [6.46, 4.74, 6.46], [-5.09, 4.74, 6.42], [0.55, 1.46, 6.49], [-3.25, 5.88, 7.91], [2.59, 2.55, 7.98], [0.7, 5.8, 7.99], [6.36, 2.48, 7.92], [4.42, 5.75, 7.87], [2.55, 9.04, 7.95], [-1.37, 2.72, 11.31], [0.64, 3.65, 9.38], [-1.26, 6.92, 9.6], [4.53, 3.63, 9.52], [2.6, 6.79, 9.62], [8.28, 3.56, 9.4], [-5.17, 7.02, 9.58], [-1.41, 5.09, 11.39], [4.55, 1.52, 11.22], [2.32, 3.78, 12.2], [0.54, 7.86, 11.24], [6.47, 4.32, 11.44], [0.54, 1.5, 12.3], [4.32, 5.99, 12.25], [-6.17, 5.44, 12.24], [-3.07, 3.7, 9.37]], "top_of_the_easiest_route_A": [[8.43, 3.16, 22.92], [-3.13, 3.18, 22.68], [-4.91, 6.49, 22.68], [0.74, 3.22, 22.9], [-1.25, 6.49, 22.94], [4.56, 3.31, 22.92], [2.63, 6.59, 22.68], [-2.5, 2.22, 19.36], [-6.32, 5.46, 19.35], [0.31, 1.66, 19.23], [-0.45, 4.38, 19.2], [-3.35, 4.91, 19.34], [3.21, 0.94, 19.36], [2.29, 3.66, 19.22], [-1.45, 7.04, 19.39], [5.09, 3.2, 19.42], [4.21, 5.91, 19.36], [1.45, 6.53, 19.36], [8.03, 2.76, 19.42], [-0.89, 2.81, 20.39], [-4.71, 5.87, 20.61], [1.9, 2.04, 20.4], [1.16, 4.83, 20.39], [-1.69, 5.34, 20.52], [4.81, 1.48, 20.46], [3.75, 4.26, 20.56], [0.18, 7.63, 20.46], [6.7, 3.86, 20.46], [-3.79, 3.32, 20.61], [3.06, 7.09, 20.62], [0.1, 0.09, 20.56], [1.0, 1.16, 21.71], [-1.19, 4.04, 21.7], [-3.01, 7.75, 22.14], [2.37, 4.49, 21.7], [0.58, 7.6, 22.14], [6.54, 4.21, 22.14], [-4.98, 4.33, 21.5], [-1.14, 2.09, 23.43], [-3.08, 5.34, 23.52], [2.66, 2.15, 23.44], [0.7, 5.42, 23.44], [6.45, 2.12, 23.49], [4.48, 5.47, 23.52], [2.72, 8.74, 23.53], [2.68, 9.07, 0.96], [-1.21, 2.48, 0.91], [-3.11, 5.74, 0.96], [2.65, 2.43, 0.91], [0.78, 5.8, 0.9], [6.45, 2.47, 0.91], [4.53, 5.82, 0.96], [-5.02, 4.69, 4.11], [0.7, 1.37, 3.99], [-1.18, 4.7, 3.94], [-3.1, 7.97, 4.05], [2.63, 4.65, 3.96], [0.72, 7.96, 4.03], [6.42, 4.67, 3.99], [-3.07, 3.67, 6.99], [-5.09, 6.92, 7.16], [0.69, 3.6, 6.93], [-1.25, 6.87, 7.11], [4.5, 3.57, 7.14], [2.54, 6.76, 7.14], [8.28, 3.49, 7.04], [-1.18, 2.39, 8.33], [-3.18, 5.99, 10.1], [2.63, 3.12, 10.08], [0.59, 5.64, 10.21], [6.58, 2.38, 10.17], [4.98, 5.71, 10.27], [2.65, 9.0, 10.17], [-4.8, 5.97, 13.23], [-0.76, 2.55, 13.25], [-1.76, 5.34, 13.04], [4.77, 1.58, 12.98], [1.91, 2.24, 13.12], [1.16, 4.8, 13.18], [0.22, 7.66, 13.03], [3.77, 4.44, 13.1], [3.11, 7.13, 13.06], [0.25, -0.0, 13.15], [6.71, 3.84, 13.14], [-3.82, 3.16, 13.28], [-4.93, 4.36, 14.49], [-1.25, 0.98, 14.38], [-2.15, 3.71, 14.22], [-3.09, 6.49, 14.12], [1.73, 0.52, 14.52], [0.69, 3.28, 14.46], [-0.18, 5.97, 14.13], [3.63, 2.64, 14.34], [2.6, 5.48, 14.47], [1.63, 8.19, 14.37], [6.43, 2.08, 14.17], [5.49, 4.81, 14.43], [-3.35, 4.88, 15.56], [0.39, 1.58, 15.63], [-0.56, 4.36, 15.54], [-1.48, 7.06, 15.45], [3.33, 1.02, 15.58], [2.34, 3.78, 15.61], [1.34, 6.56, 15.58], [5.17, 3.17, 15.58], [4.21, 5.97, 15.66], [-6.27, 5.44, 15.64], [7.99, 2.66, 15.57], [-2.47, 2.11, 15.59], [-3.74, 3.21, 16.85], [0.09, -0.08, 16.86], [-0.88, 2.66, 16.82], [-1.82, 5.44, 16.74], [-4.62, 5.97, 16.84], [2.02, 2.13, 16.84], [1.04, 4.92, 16.81], [4.85, 1.56, 16.82], [3.9, 4.33, 16.86], [2.95, 7.11, 16.88], [0.11, 7.64, 16.82], [6.73, 3.75, 16.86], [-2.14, 3.81, 18.04], [1.66, 0.47, 18.06], [0.72, 3.24, 17.99], [-0.2, 6.02, 18.06], [-3.05, 6.52, 18.09], [3.61, 2.62, 18.08], [2.64, 5.43, 18.06], [6.44, 2.12, 18.14], [5.47, 4.86, 18.11], [-4.98, 4.34, 18.11], [1.66, 8.2, 18.11], [-1.24, 1.04, 18.08], [0.48, 1.6, 10.2], [-4.95, 6.85, 0.06], [0.74, 3.57, 0.18], [-1.2, 6.82, 0.21], [4.52, 3.62, 0.2], [2.65, 6.91, 0.06], [8.4, 3.58, 0.2], [-3.1, 3.57, 0.06], [0.72, 1.38, 1.67], [-1.16, 4.68, 1.64], [-3.08, 7.95, 1.71], [2.64, 4.66, 1.66], [0.75, 7.98, 1.69], [6.42, 4.68, 1.68], [-4.99, 4.68, 1.76], [-3.13, 5.77, 3.28], [2.63, 2.44, 3.25], [0.74, 5.78, 3.23], [6.43, 2.47, 3.26], [4.53, 5.8, 3.27], [2.62, 9.06, 3.27], [-1.2, 2.47, 3.24], [-5.04, 6.88, 4.87], [0.7, 3.57, 4.71], [-1.19, 6.86, 4.8], [4.55, 3.6, 4.84], [2.62, 6.83, 4.85], [8.3, 3.59, 4.8], [-3.08, 3.56, 4.77], [-1.19, 4.68, 6.31], [-3.14, 7.99, 6.39], [2.63, 4.64, 6.3], [0.7, 7.92, 6.38], [6.44, 4.74, 6.47], [-5.06, 4.62, 6.48], [0.58, 1.39, 6.42], [-3.17, 5.82, 7.83], [2.55, 2.56, 7.84], [0.62, 5.75, 7.9], [6.4, 2.47, 7.9], [6.56, 7.0, 9.19], [2.57, 8.97, 7.89], [-1.44, 2.65, 10.73], [0.57, 3.63, 9.21], [-1.17, 6.85, 9.52], [4.81, 3.58, 9.58], [3.28, 5.32, 8.86], [8.4, 3.48, 9.38], [-5.07, 7.31, 9.61], [-1.44, 5.01, 11.33], [4.63, 1.53, 11.2], [2.29, 3.81, 12.22], [0.64, 7.74, 11.26], [6.56, 4.24, 11.44], [0.42, 1.6, 12.33], [4.33, 5.99, 12.32], [-6.2, 5.46, 12.28], [-4.92, 4.59, 10.45]]}, "run_times": ["search for forms and paths on the learned potential PET-MAD (191 atoms): 14,578 s on 16 vCPUs (AMD EPYC).", "r²SCAN relaxations of forms, paths and saddles in the DFT code, 16 runs (191 atoms): 13 to 171 s each on one H100.", "force constants on the learned potential PET-MAD, from which DFT's optimiser starts, 12 runs (191 atoms): 81 to 364 s each on 8 vCPUs (AMD EPYC, Intel Xeon).", "search for forms and paths on the learned potential PET-MAD, 14 runs (95 to 191 atoms): 3 to 1,863 s each on 8 vCPUs (AMD EPYC, Intel Xeon).", "r²SCAN single point, with a search for lower electronic states, in the DFT code, 7 runs (191 atoms): 48 to 56 s each on one H100.", "PBEsol stresses of the perfect crystal, for its lattice, in the DFT code (3 atoms): 6 s on 16 vCPUs (AMD EPYC).", "PBEsol single point, with a search for lower electronic states, in the DFT code, 2 runs (191 atoms): 28 to 29 s each on one H100.", "RPBE stresses of the perfect crystal, for its lattice, in the DFT code (3 atoms): 6 s on 16 vCPUs (AMD EPYC).", "RPBE single point, with a search for lower electronic states, in the DFT code, 2 runs (191 atoms): 27 to 32 s each on one H100.", "r²SCAN single point, with a search for lower electronic states, in the DFT code (192 atoms): 2,905 s on 16 vCPUs (Intel Xeon).", "PBEsol single point, with a search for lower electronic states, in the DFT code (192 atoms): 365 s on 16 vCPUs (AMD EPYC).", "RPBE single point, with a search for lower electronic states, in the DFT code (192 atoms): 1,283 s on 16 vCPUs (Intel Xeon).", "r²SCAN relaxations of forms, paths and saddles in the DFT code, 5 runs (95 atoms): 129 to 1,175 s each on 8 vCPUs (AMD EPYC 9755, Intel Xeon).", "r²SCAN single point, with a search for lower electronic states, in the DFT code, 5 runs (95 to 96 atoms): 501 to 588 s each on 8 vCPUs (AMD EPYC, AMD EPYC 9755).", "PBEsol single point, with a search for lower electronic states, in the DFT code, 3 runs (95 to 96 atoms): 255 to 320 s each on 8 vCPUs (AMD EPYC, AMD EPYC 9755, Intel Xeon).", "RPBE single point, with a search for lower electronic states, in the DFT code, 3 runs (95 to 96 atoms): 290 to 314 s each on 8 vCPUs (AMD EPYC, AMD EPYC 9755)."]}